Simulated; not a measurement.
{"formula": "Cu2ZnSnSe4", "space_group": "I-42m", "property": "point defect", "of": {"defect": "Zn vacancy"}, "method": {"name": "HSE06 supercell at one k-point, with the atoms held where r²SCAN left them after a search in PBEsol, and corrected for its size", "program": "VASP 6.6.1, with our DFT code for the band gap and the permittivities, our DFT code for the step to the valence-band top, and pydefect 0.10.1 for the correction", "known_error": "This sort of defect wasn't checked systematically, but donors' levels deeper than 0.1 eV were 0.3 eV from measured ones on average, and anion vacancies' 0.5 eV; those tests had no host whose gap r²SCAN closes. Any check of this hybrid's levels against measurement, here or in the notes, used r²SCAN's step from the supercell's highest filled level to the valence-band top. None was repeated with the hybrid's own step, which is used here. That step is calculated in our DFT code, and is taken to be the same in VASP."}, "notes": ["Charges from +2 to −2 were calculated, in a supercell of 48 atoms whose images lie 10.7 Å apart. There, at one mean-value k-point, away from Γ, VASP relaxed 20 defect structures with PBEsol, and then, with r²SCAN, the best at each charge that the defect held. A relaxation stops, often at its first step in the second functional, once it is predicted to gain under 4 meV more in the first or 8 meV in the second, and that gain is counted. One that runs out of steps may have up to 50 meV left. The size correction (after Kumagai and Oba) uses a static permittivity of 10.5 to 11.1 by axis, from our DFT code's perturbation theory with r²SCAN. That functional gives this crystal next to no gap, so the permittivity is a rough one, from a coarse k-mesh that avoids the points of high symmetry, and with the response to a field in HSE06.", "The values leave out spin–orbit coupling.", "The remaining notes are on the crystal's structure and ground state.", "r²SCAN puts Cu's and Ag's filled d levels too high, so such a compound's gap is typically 0.6 to 1.1 eV too narrow, and can close."], "caution": "Some of these results are doubtful; see the notes after them.", "values": {"host_band_gap_eV": 0.61, "stable_charges": [0, -1, -2], "further_charges_may_be_stable": true, "transition_levels": [{"charges": "0/-1", "above_valence_band_eV": null, "below_conduction_band_eV": null}, {"charges": "-1/-2", "above_valence_band_eV": null, "below_conduction_band_eV": null}]}, "structure": {"cell": {"a": 5.69, "c": 11.417}, "sites": [["Cu", "4d", 0, 0.5, 0.25], ["Zn", "2a", 0, 0, 0], ["Sn", "2b", 0, 0, 0.5], ["Se", "8i", 0.2411, 0.2411, 0.1342]], "relaxed_in": "r²SCAN", "starting_structure": "a calculated one from the Materials Project"}, "ground_state": {"method": "r²SCAN", "program": "our DFT code", "energy_above_hull_meV_per_atom": 9, "magnetic_order": "none"}, "notes_on_the_results": {"notes": ["VASP then ran HSE06 on three of the defect's structures and on the perfect cell, with the atoms held. Those are the states that were stable in r²SCAN or might become so, and the hybrid hasn't tested any other charge. The valence-band top is the perfect cell's highest level, moved by HSE06's own step from its k-point to the true top, and the gap of 0.6 eV is HSE06's by our DFT code. The step from the perfect cell's highest filled level to the valence-band top is 0.39 eV, by two HSE06 runs in our DFT code on r²SCAN's structures: the perfect supercell at its one k-point, and the crystal's own cell on a k-mesh. Having only one k-point shifts that level, usually downwards through the exact exchange, and counting the step from it cancels that error.", "A carrier is widely spread in the hybrid. In so small a cell its exchange with itself and the size correction then make its level too deep, so that isn't settled. In our tests such acceptors came out 0.15 to 0.35 eV deeper than measured.", "As the Fermi level rises through the gap, the defect's charge goes from 0 to −1, then −2. (0/−1) isn't settled: at a charge of 0, a further hole may well be held like the one before it, but this method can't show by how much. (−1/−2) isn't settled, and came out 0.38 eV above the valence-band top and 0.23 eV below the conduction-band bottom. It isn't known whether the defect can turn positive.", "Counting from the valence-band top, the study from r²SCAN's energies, in the same gap, has (0/−1) not settled; (−1/−2) at 0.21 eV.", "At a charge of −2, its 4 nearest Se (at first 2.47 Å away) move about 0.1 Å inwards. At a charge of −1, with one unpaired electron, its 4 nearest Se (at first 2.47 Å away) move about 0.1 Å inwards.", "At a charge of −1 a carrier has a wide orbital, which in so small a cell gains up to 0.12 eV too much by exchange with itself, so it may be bound that much less.", "At a charge of 0 or above, the vacancy's holes can bond the anions around it in many ways. So further starting structures brought those anions together, or moved one towards the empty site. The most promising new structures, if any, were also relaxed in r²SCAN, and count where it finds them clearly lower. A still lower one isn't ruled out. That near the conduction-band bottom, and at so high a charge, (−1/−2) may not lie in the gap at all, given the error of the correction for the cell's size.", "These further numbers aren't settled. By HSE06's own states, at 0, −1 and −2, (0/−1) lies 0.09 eV inside the valence band. The energy of so spread a hole depends on the cell. At its one k-point, the perfect crystal's highest filled level lies 0.39 eV below the valence-band top, and the hole gains up to 0.12 eV by exchange with itself.", "The study in r²SCAN has these doubts, which the hybrid hasn't tested. With the Fermi level at the conduction-band bottom, Cu on Zn's site and a distant vacancy of Cu together cost 0.6 eV less, so there this vacancy may turn into such a pair.", "Another form of this crystal is 4 meV per atom lower, so this one may be unstable to a distortion that this supercell can't hold."]}, "run_times": {"this_property": ["Our DFT code, r²SCAN single point (8 atoms, 75 k-points): 9 s on 4 vCPUs (AMD EPYC).", "Our DFT code, HSE06 single point with band energies, 2 runs (8 atoms, 75 k-points): 49 s (bands at 2 k-points) and 58 s (bands at 3 k-points) on 16 vCPUs (AMD EPYC).", "Our DFT code, HSE06 single point (8 atoms, 75 k-points): 31 s on 16 vCPUs (AMD EPYC).", "Our DFT code, r²SCAN single point with band energies (8 atoms, 5×5×5 k-mesh, bands at 4 k-points): 9 s on 4 vCPUs (AMD EPYC).", "Our DFT code, r²SCAN DFPT permittivity and Born charges with their ground state, stopped by an error (8 atoms, 75 k-points): 19 s on 16 vCPUs (AMD EPYC).", "Our DFT code, HSE06 DFPT permittivity and Born charges with their ground state (8 atoms, 75 k-points): 19 min on 32 vCPUs (AMD EPYC).", "Our DFT code, r²SCAN DFPT Γ-point phonons with their ground state (8 atoms, 75 k-points): 11 min on 16 vCPUs (AMD EPYC).", "pydefect, finite-size charge corrections, 19 runs: 2 s each on 4 vCPUs, summing to 38 s.", "Our DFT code, HSE06 single point of the perfect supercell for the step to the valence-band top (48 atoms, 1 k-point): 78 s on 16 vCPUs (Intel Xeon).", "Our DFT code, HSE06 single point with band edges for the step to the valence-band top (8 atoms, 125 k-points): 83 s on 16 vCPUs (Intel Xeon).", "Its runs, timed or not, include those on the perfect crystal, and the semilocal search for the defect's structures."]}}